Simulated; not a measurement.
{"series": "The ions of Hf(MeCp)₂₋ₙMeₙ, in the gas", "what_changes": "the number of MeCp ligands that Me replaces, n", "about": "These values are gathered from the members' own records, and the series may have further members that aren't given here. A pair of members is compared in the methods that have both. The methods disagree on it if two put it in opposite orders, each by more than any stated margin, and it's otherwise too close to tell if one is within that margin. Signs are counted likewise. A percentage is null where the mean size is within the margin. Agreement between methods doesn't show that they're right.", "quantities": [{"quantity": "the vertical ionisation energy, in eV", "methods_and_checks": ["Single points in PySCF, in a triple-zeta basis with diffuse functions (quadruple zeta for CCSD(T)), on ωB97X-D3(BJ) structures, with a shared spin–orbit shift and, unless the value is vertical, zero-point energy. A member may never have been made. The check that follows covers only the members that are marked as within it. On 24 measured vertical ionisation energies of transition metals' compounds (d⁰ and d¹⁰ halides and oxides, metallocenes and two carbonyls), ωB97M-V is off by a mean of 0.22 eV (2.3%), which passes the limit of 5% that was set beforehand, as do its trends."], "members": [{"member": "Hf(MeCp)2", "note": "The singlet of Hf(MeCp)2 lies too close to its triplet to be sure of its spin.", "ωB97M-V": 5.22, "PBE0-D3(BJ)": 5.32, "r²SCAN-D4": 5.41, "B2GP-PLYP-D3(BJ)": 5.29}, {"member": "Hf(MeCp)Me", "note": "In ωB97M-V, Hf(MeCp)Me is a mixture of spins (⟨S²⟩ is 0.40, against 0.00 for a pure singlet), and no energy is corrected for that.", "ωB97M-V": 6.33, "PBE0-D3(BJ)": 6.25, "r²SCAN-D4": 6.38, "B2GP-PLYP-D3(BJ)": 6.19, "CCSD(T)": 6.3}, {"member": "HfMe2", "ωB97M-V": 6.67, "PBE0-D3(BJ)": 6.52, "r²SCAN-D4": 6.53, "B2GP-PLYP-D3(BJ)": 6.57, "CCSD(T)": 6.8}], "agreement": {"margin": 0.05, "all methods": {"on_each_member's_sign": {"agree": 3, "disagree": 0}, "on_each_pair's_order": {"agree": 3, "disagree": 0}}, "PBE0-D3(BJ) against ωB97M-V": {"on_each_member's_sign": {"agree": 3, "disagree": 0}, "on_each_pair's_order": {"agree": 3, "disagree": 0}, "mean_difference": -0.0433, "mean_absolute_difference_as_percent_of_the_mean_size": 1.8, "mean_absolute_difference_in_changes_between_members_as_percent_of_their_mean_size": 17.2}, "r²SCAN-D4 against ωB97M-V": {"on_each_member's_sign": {"agree": 3, "disagree": 0}, "on_each_pair's_order": {"agree": 3, "disagree": 0}, "mean_difference": 0.0333, "mean_absolute_difference_as_percent_of_the_mean_size": 2.1, "mean_absolute_difference_in_changes_between_members_as_percent_of_their_mean_size": 22.8}, "B2GP-PLYP-D3(BJ) against ωB97M-V": {"on_each_member's_sign": {"agree": 3, "disagree": 0}, "on_each_pair's_order": {"agree": 3, "disagree": 0}, "mean_difference": -0.0567, "mean_absolute_difference_as_percent_of_the_mean_size": 1.7, "mean_absolute_difference_in_changes_between_members_as_percent_of_their_mean_size": 14.5}, "CCSD(T) against ωB97M-V": {"on_each_member's_sign": {"agree": 2, "disagree": 0}, "on_each_pair's_order": {"agree": 1, "disagree": 0}, "mean_difference": 0.05, "mean_absolute_difference_as_percent_of_the_mean_size": 1.2, "mean_absolute_difference_in_changes_between_members_as_percent_of_their_mean_size": 47.1}}}, {"quantity": "the adiabatic ionisation energy, in eV", "methods_and_checks": ["Single points in PySCF, in a triple-zeta basis with diffuse functions (quadruple zeta for CCSD(T)), on ωB97X-D3(BJ) structures, with a shared spin–orbit shift and, unless the value is vertical, zero-point energy. A member may never have been made. Each ion has the lowest form that any start reached. Other isomers weren't searched for, and may lie lower. The check that follows covers only the members that are marked as within it. On 23 measured adiabatic ionisation energies of transition metals' compounds (small oxides, carbonyls, Cp compounds and three monofluorides), ωB97M-V is off by a mean of 0.22 eV (2.9%), which passes the limit of 5% that was set beforehand, as do its trends."], "members": [{"member": "Hf(MeCp)2", "note": "The singlet of Hf(MeCp)2 lies too close to its triplet to be sure of its spin.", "ωB97M-V": 5.05, "PBE0-D3(BJ)": 5.12, "r²SCAN-D4": 5.21, "B2GP-PLYP-D3(BJ)": 5.11}, {"member": "Hf(MeCp)Me", "note": "In ωB97M-V, Hf(MeCp)Me is a mixture of spins (⟨S²⟩ is 0.40, against 0.00 for a pure singlet), and no energy is corrected for that.", "ωB97M-V": 5.96, "PBE0-D3(BJ)": 5.78, "r²SCAN-D4": 5.78, "B2GP-PLYP-D3(BJ)": 5.84, "CCSD(T)": 5.97}, {"member": "HfMe2", "ωB97M-V": 6.45, "PBE0-D3(BJ)": 6.26, "r²SCAN-D4": 6.23, "B2GP-PLYP-D3(BJ)": 6.34, "CCSD(T)": 6.6}], "agreement": {"margin": 0.05, "all methods": {"on_each_member's_sign": {"agree": 3, "disagree": 0}, "on_each_pair's_order": {"agree": 3, "disagree": 0}}, "PBE0-D3(BJ) against ωB97M-V": {"on_each_member's_sign": {"agree": 3, "disagree": 0}, "on_each_pair's_order": {"agree": 3, "disagree": 0}, "mean_difference": -0.1, "mean_absolute_difference_as_percent_of_the_mean_size": 2.5, "mean_absolute_difference_in_changes_between_members_as_percent_of_their_mean_size": 18.6}, "r²SCAN-D4 against ωB97M-V": {"on_each_member's_sign": {"agree": 3, "disagree": 0}, "on_each_pair's_order": {"agree": 3, "disagree": 0}, "mean_difference": -0.08, "mean_absolute_difference_as_percent_of_the_mean_size": 3.2, "mean_absolute_difference_in_changes_between_members_as_percent_of_their_mean_size": 27.1}, "B2GP-PLYP-D3(BJ) against ωB97M-V": {"on_each_member's_sign": {"agree": 3, "disagree": 0}, "on_each_pair's_order": {"agree": 3, "disagree": 0}, "mean_difference": -0.0567, "mean_absolute_difference_as_percent_of_the_mean_size": 1.7, "mean_absolute_difference_in_changes_between_members_as_percent_of_their_mean_size": 12.9}, "CCSD(T) against ωB97M-V": {"on_each_member's_sign": {"agree": 2, "disagree": 0}, "on_each_pair's_order": {"agree": 1, "disagree": 0}, "mean_difference": 0.08, "mean_absolute_difference_as_percent_of_the_mean_size": 1.3, "mean_absolute_difference_in_changes_between_members_as_percent_of_their_mean_size": 28.6}}}, {"quantity": "the adiabatic electron affinity, in eV"}, {"quantity": "the peak of the total cross section for ionisation by electrons, in Å²", "methods_and_checks": ["The binary-encounter-Bethe (BEB) model, on PySCF's Hartree–Fock orbitals with its threshold moved to DFT's ionisation energy, or on G₀W₀'s levels from ωB97X-D3(BJ). Both have core potentials beyond Ne. On 1 measured peak cross section of a transition metal's compound, BEB on Hartree–Fock's levels is off by 0.30 Å² (2.0%), but that is too few to judge."], "members": [{"member": "Hf(MeCp)2", "note": "The singlet of Hf(MeCp)2 lies too close to its triplet to be sure of its spin.", "BEB on Hartree–Fock's levels": 32.6, "BEB on G₀W₀'s levels": 37.5}, {"member": "Hf(MeCp)Me", "note": "In ωB97M-V, Hf(MeCp)Me is a mixture of spins (⟨S²⟩ is 0.40, against 0.00 for a pure singlet), and no energy is corrected for that.", "BEB on Hartree–Fock's levels": 22.3, "BEB on G₀W₀'s levels": 25.0}, {"member": "HfMe2", "BEB on Hartree–Fock's levels": 12.1, "BEB on G₀W₀'s levels": 13.4}], "agreement": {"BEB on G₀W₀'s levels against BEB on Hartree–Fock's levels": {"on_each_member's_sign": {"agree": 3, "disagree": 0}, "on_each_pair's_order": {"agree": 3, "disagree": 0}, "mean_difference": 2.97, "mean_absolute_difference_as_percent_of_the_mean_size": 13.3, "mean_absolute_difference_in_changes_between_members_as_percent_of_their_mean_size": 17.6}}}, {"quantity": "the mean static electronic polarisability, in Å³", "methods_and_checks": ["ωB97M-V without its VV10 term, in PySCF, with all electrons in x2c-TZVPPall and diffuse functions. The polarisability is the electronic part alone, from the dipole in small static fields. The check that follows covers only the members that are marked as within it. On 16 measured polarisabilities (of hydrides, halides, three metallocenes and OsO4), ωB97M-V is off by a mean of 0.31 Å³ (3.6%), which passes the limit of 6% that was set beforehand, as do its trends."], "members": [{"member": "Hf(MeCp)2", "note": "The singlet of Hf(MeCp)2 lies too close to its triplet to be sure of its spin.", "ωB97M-V": 27.5}, {"member": "Hf(MeCp)Me", "note": "In ωB97M-V, Hf(MeCp)Me is a mixture of spins (⟨S²⟩ is 0.40, against 0.00 for a pure singlet), and no energy is corrected for that.", "ωB97M-V": 20.6}, {"member": "HfMe2", "ωB97M-V": 15.6}]}]}